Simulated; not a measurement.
{"series": "Al in place of Si at the interfaces of CoSi (B20)", "what_changes": "the other material or the faces that meet", "about": "These values are gathered from the members' own records, and the series may have further members that aren't given here. A pair of members is compared in the methods that have both. The methods disagree on it if two put it in opposite orders, each by more than any stated margin, and it's otherwise too close to tell if one is within that margin. Signs are counted likewise. A percentage is null where the mean size is within the margin. Agreement between methods doesn't show that they're right.", "quantities": [{"quantity": "segregation energy, in eV: the guest's lowest form at the interface less its lowest in the bulk, so negative where it's bound", "methods_and_checks": ["r²SCAN relaxations, from a learned potential's search, with the other methods as single points on those structures, scaled to their own lattices. They're at 0 K, with one guest in a small periodic cell. A guest is kept to its named sort of site, in the bulk too, though it may prefer another. In our tests on 6 cases at interfaces, twice the area moved the lowest segregation energy by 0.04 eV on average (8% of the mean size, and at most 0.11 eV), and the change in the work of separation by 0.07 eV on average (8% of the mean size, and at most 0.18 eV). Harder searches on other potentials found a form over 0.05 eV lower, in the bulk or at the interface, in none of 20 random cases, and on the faces in 4 of 20. None of those tests had a compound wire or SiO2. Too few measurements could be compared to pass or fail our segregation energies at interfaces. Against the only one, a loosely measured enthalpy at Al's interface with Al₂O₃, r²SCAN bound the guest too weakly, by 57% of the measured size."], "members": [{"member": "coincidence interface of B20 CoSi(001) with Ti-terminated TiN(111)", "note": "r²SCAN gives CoSi moments here that are probably that functional's error, and which have moved its values at such interfaces by up to about 30%. So the other methods are the better guide. In r²SCAN, at the interface, the cell without the guest is magnetic, which may be an artefact.", "r²SCAN": -0.2, "PBEsol": -0.17, "RPBE": -0.14}, {"member": "coincidence interface of B20 CoSi(001) with O-terminated α-quartz SiO2(0001)", "note": "r²SCAN gives CoSi moments here that are probably that functional's error, and which have moved its values at such interfaces by up to about 30%. So the other methods are the better guide. In r²SCAN, PBEsol and RPBE, at the interface, the cell without the guest is magnetic, which may be an artefact. The clean interface already has Si on a site of the crystal's Co (0.2 Å from the plane) and Co on a site of the crystal's Si (1.7 Å from the plane). Sites here are named by their atoms in the clean cell. So a guest or vacancy in such an atom's place is really on the other sublattice, and its binding includes that antisite's removal, while the other element in its place restores the crystal's order.", "r²SCAN": -1.03, "PBEsol": -0.97, "RPBE": -0.9}], "agreement": {"margin": 0.05, "all methods": {"on_each_member's_sign": {"agree": 2, "disagree": 0}, "on_each_pair's_order": {"agree": 1, "disagree": 0}}, "PBEsol against r²SCAN": {"on_each_member's_sign": {"agree": 2, "disagree": 0}, "on_each_pair's_order": {"agree": 1, "disagree": 0}, "mean_difference": 0.045, "mean_absolute_difference_as_percent_of_the_mean_size": 7.3, "mean_absolute_difference_in_changes_between_members_as_percent_of_their_mean_size": 3.6}, "RPBE against r²SCAN": {"on_each_member's_sign": {"agree": 2, "disagree": 0}, "on_each_pair's_order": {"agree": 1, "disagree": 0}, "mean_difference": 0.095, "mean_absolute_difference_as_percent_of_the_mean_size": 15.4, "mean_absolute_difference_in_changes_between_members_as_percent_of_their_mean_size": 8.4}}}, {"quantity": "change in the ideal work of separation, in eV for each guest, when the interface is parted into two free faces, with the guest on the face of the wire", "methods_and_checks": ["r²SCAN relaxations, from a learned potential's search, with the other methods as single points on those structures, scaled to their own lattices. They're at 0 K, with one guest in a small periodic cell. A guest is kept to its named sort of site, in the bulk too, though it may prefer another. In our tests on 6 cases at interfaces, twice the area moved the lowest segregation energy by 0.04 eV on average (8% of the mean size, and at most 0.11 eV), and the change in the work of separation by 0.07 eV on average (8% of the mean size, and at most 0.18 eV). Harder searches on other potentials found a form over 0.05 eV lower, in the bulk or at the interface, in none of 20 random cases, and on the faces in 4 of 20. None of those tests had a compound wire or SiO2. This sort missed its lab check, of the sign of a guest's effect on adhesion. With the guest in the lowest form that counted on either face, r²SCAN (in some cases r²SCAN+rVV10) had the right sign in 12 of 13 cases where it lowers a measured adhesion, and in 6 of 11 where it raises one (3 of 11 before we found values on oxides' faces unsound, and stopped counting them). With the guest kept on the wire's face those were 9 of 13 and 9 of 11. Most of the measurements are loose, and a bare face can be far more reactive than a real one."], "members": [{"member": "coincidence interface of B20 CoSi(001) with Ti-terminated TiN(111)", "note": "r²SCAN gives CoSi moments here that are probably that functional's error, and which have moved its values at such interfaces by up to about 30%. So the other methods are the better guide. In r²SCAN, at the interface, the cell without the guest is magnetic, which may be an artefact. In r²SCAN, PBEsol and RPBE, on the faces, the cell without the guest is magnetic, and the guest can change its moments. The clean CoSi parts more easily within itself, so this isn't where the joint would break, and its own atoms may also gain by staying on the other face.", "r²SCAN": 0.2, "PBEsol": 0.18, "RPBE": 0.17}, {"member": "coincidence interface of B20 CoSi(001) with O-terminated α-quartz SiO2(0001)", "note": "r²SCAN gives CoSi moments here that are probably that functional's error, and which have moved its values at such interfaces by up to about 30%. So the other methods are the better guide. In r²SCAN, PBEsol and RPBE, at the interface, the cell without the guest is magnetic, which may be an artefact. In r²SCAN, PBEsol and RPBE, on the faces, the cell without the guest is magnetic, and the guest can change its moments. The clean CoSi parts more easily within itself, so this isn't where the joint would break, and its own atoms may also gain by staying on the other face. So its faces are metastable, and the value of a guest that disturbs them is unsure by up to about 1.7 eV. The bare oxygen-rich face is far more reactive than a real one, and the lowest way of pairing its oxygens wasn't searched for. The clean interface already has Si on a site of the crystal's Co (0.2 Å from the plane) and Co on a site of the crystal's Si (1.7 Å from the plane). Sites here are named by their atoms in the clean cell. So a guest or vacancy in such an atom's place is really on the other sublattice, and its binding includes that antisite's removal, while the other element in its place restores the crystal's order.", "r²SCAN": 0.57, "PBEsol": 0.5, "RPBE": 0.52}], "agreement": {"margin": 0.05, "all methods": {"on_each_member's_sign": {"agree": 2, "disagree": 0}, "on_each_pair's_order": {"agree": 1, "disagree": 0}}, "PBEsol against r²SCAN": {"on_each_member's_sign": {"agree": 2, "disagree": 0}, "on_each_pair's_order": {"agree": 1, "disagree": 0}, "mean_difference": -0.045, "mean_absolute_difference_as_percent_of_the_mean_size": 11.7, "mean_absolute_difference_in_changes_between_members_as_percent_of_their_mean_size": 13.5}, "RPBE against r²SCAN": {"on_each_member's_sign": {"agree": 2, "disagree": 0}, "on_each_pair's_order": {"agree": 1, "disagree": 0}, "mean_difference": -0.04, "mean_absolute_difference_as_percent_of_the_mean_size": 10.4, "mean_absolute_difference_in_changes_between_members_as_percent_of_their_mean_size": 5.4}}}]}